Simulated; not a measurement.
{"formula": "Cs2MgCrS4", "space_group": "Fddd", "property": "magnetic ground state among collinear orders", "method": {"name": "r²SCAN+rVV10", "program": "dft", "known_error": "On insulators without a U in our tests, it told rightly whether a magnet has a net moment or is an antiferromagnet in 124 of 135, missed measured ordered moments by 0.4 μB on average, and gave an order to 9 of 22 that really have none. Its competing phases and elements may have used any of our builds. Put on one zero, their energies agreed within 0.13 meV per atom in nine of ten, but about one magnetic run in fifty ended in another state."}, "notes": ["The moments are spins alone, and a site's is that within a sphere whose radius is about 0.4 of its atom's shortest bond.", "Without a U, the gap in r²SCAN+rVV10 of a compound with moments on an open d shell can be several times too narrow."], "caution": "Some of these results are doubtful; see the notes after them.", "values": {"magnetic_order": "antiferromagnetic", "kind_of_order_is_decided_in_this_method": true, "net_moment_μB_per_formula_unit": 0.0, "site_moments_μB": {"Cr": [1.8, -1.8]}, "list_of_orders": [{"order": "the ground state's order (spins opposed in all of the Cr–Cr pairs at 5.88 Å, 1/4 at 7.16 Å and half at 7.43 Å)", "energy_meV_per_magnetic_atom": -3.0}, {"order": "spins opposed in all of the Cr–Cr pairs at 5.88 Å, 3/4 at 7.16 Å and half at 7.43 Å", "energy_meV_per_magnetic_atom": -2.5}, {"order": "parallel spins", "energy_meV_per_magnetic_atom": 0}, {"order": "spins opposed in none of the Cr–Cr pairs at 5.88 Å, half at 7.16 Å and none at 7.43 Å", "energy_meV_per_magnetic_atom": 0.3}]}, "structure": {"origin_choice": 2, "cell": {"a": 5.885, "b": 13.647, "c": 24.489}, "sites": [["Cs", "16g", 0.125, 0.125, 0.3008], ["Mg", "8a", 0.125, 0.125, 0.125], ["Cr", "8b", 0.125, 0.125, 0.625], ["S", "32h", 0.0959, 0.2824, 0.8246]], "relaxed_in": "r²SCAN+rVV10", "starting_structure": "a calculated one from the Alexandria database"}, "ground_state": {"method": "r²SCAN+rVV10", "program": "dft", "energy_above_hull_meV_per_atom": 73}, "notes_on_the_results": {"notes": ["By their coarse meshes of k-points, the list's energies can be several meV off.", "Spins are opposed in all of the Cr–Cr pairs at 5.88 Å and in 1/4 at 7.16 Å. The spins form (111) layers 1.3 to 4.0 Å apart, two up and two down.", "This is the lowest state found from seven collinear starts. The list's distances and energies, per Cr, are from rougher runs with fewer k-points, on the structure relaxed from parallel spins. With the full k-points, and relaxed only where that promised a gain, this state lies 2.9 meV per Cr below parallel spins. Relaxing this order promised next to no gain, so its structure is the one to which the parallel start relaxed. The list leaves out further states, from +0.4 up."]}}